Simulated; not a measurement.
{"material": "amorphous SiO₂/largely crystalline HfO₂ with an oxide layer of 50% Ce and 50% Li", "family": "dipole layers between amorphous silica and largely crystalline hafnia", "design": {"dopant": "Li", "codopant": "Ce", "share": 50}, "added_cations_1e14_per_cm2": {"Ce": 3.63, "Li": 3.63}, "method": "Learned potentials made this structure. NEP89 quenched the two films, and PET-MAD relaxed them, and then, with every mass set to 25 u, melted the middle of the stack at 5000 K, held it at 3200 K for 4.5 ps, cooled it to 1400 K in 9 ps and then to 100 K, and relaxed it. r²SCAN at 500 eV (PAW, Γ point, dipole correction) then relaxed it for up to 12 steps, towards 0.12 eV/Å. Atoms tagged 0 stayed where the potentials put them, and those tagged 2 moved as one body. The undoped stacks' and crystalline oxides' values were calculated beforehand in the DFT code, with the same PAW files. A threshold shift is the vacuum step of a blank, which is the same stack with a layer of HfO₂, less this stack's.", "check_against_measurements": "This method missed its check: for six elements, differences between mean shifts were 0.32 V off, where 0.25 was allowed and predicting no change gives 0.44. That supports a large change's direction, and not its size. The other quantities are unchecked. No measured shift was compared for Ce. No measured shift was compared for Li.", "limits": "There is no silicon channel, gate metal or fixed charge, and the layer was put at the interface by hand. The potentials have no explicit long-range electrostatics. PET-MAD's energies favour large dipoles more than r²SCAN's do, so it probably exaggerates differences between layers. The slab's free faces can set its gap. The melt's height is fixed by an assumed volume for each oxide, which the added thickness mostly repeats.", "note": "This is one small glass. Its step scatters from glass to glass by 0.6 to 1.2 V, depending on the layer, so only the mean of many is a prediction. A state's shares are as the DFT code divides it among the atoms, and another division would give other shares.", "zero_of_the_shifts": "The blank only adds HfO₂ to HfO₂, which should shift nothing, yet its vacuum step lies 0.26 ± 0.05 V from that of the stack with no layer, for an unknown cause. So the zero of these shifts is unsure by about that much, and those from the blank were mostly more negative than the measured ones.", "threshold_shift_of_all_cells_V": {"mean": -0.729, "standard_error": 0.064, "cells": 121, "mean_from_the_stack_with_no_layer": -0.467}, "r2SCAN": {"vacuum_step_hafnia_less_silica_eV": -1.449, "slab_gap_eV": 1.372, "highest_filled_state_shares": {"O": 0.93, "Si": 0.02, "Hf": 0.0, "Li": 0.02, "Ce": 0.02}, "lowest_empty_state_shares": {"O": 0.03, "Si": 0.0, "Hf": 0.0, "Li": 0.0, "Ce": 0.97}, "threshold_shift_V": -0.495, "largest_force_left_eV_per_angstrom": 0.097, "dopants": {"Ce": {"effective_coordination_number": 4.7, "oxygen_bond_angstrom": 2.206, "share_of_its_oxygens_on_Si": 0.67, "share_of_its_oxygens_on_Hf": 0.33}, "Li": {"effective_coordination_number": 3.37, "oxygen_bond_angstrom": 1.997, "share_of_its_oxygens_on_Si": 0.77, "share_of_its_oxygens_on_Hf": 0.23}}, "Si_O_Si_bridges": 40, "oxygens_on_one_Si": 16, "O_O_bonds": 0}, "structure_from_the_learned_potentials": {"cell_angstrom": [10.5, 10.5, 29.0], "elements": "O O O O O Si Si O Si Si Si Si O O O O O O Si O O O Si O Si Si O Si Si O O O O O O Si O O O O Si O O O O Si Si Si O O O Si Si Si O O O O O O O Si O O O Si O O Si Si O O Hf Hf O Hf Hf O Hf O O O O O Hf O O O O Hf O O Hf Hf Hf Hf Hf O Hf O O Hf Hf O O O O O O O O Hf O O Hf O Hf O O O O O Hf O O Hf O O O O O Hf O O O O Hf O Hf O O O Hf O O Li Ce Li O O O Ce O O O Ce Ce O Li Li O O", "tags": "111000101010110100111100010011000101110011101011010100111101110001110000212121122211121111122121111122212111222222222221211111122122211121121222111111111111111111", "positions_angstrom": [[9.467, 9.675, 10.783], [1.366, 7.65, 10.294], [0.477, 4.096, 17.952], [3.056, 2.138, 5.566], [9.836, 2.84, 7.858], [6.588, 8.017, 8.815], [9.828, 9.837, 12.41], [6.633, 6.939, 7.611], [2.791, 8.194, 9.673], [5.746, 5.693, 7.123], [6.257, 3.611, 11.627], [9.728, 3.36, 6.304], [10.239, 8.261, 8.604], [7.149, 1.435, 17.502], [7.892, 8.933, 8.661], [0.556, 2.246, 14.291], [4.562, 0.267, 6.733], [6.863, 2.815, 7.798], [7.704, 6.342, 10.981], [1.484, 4.417, 11.222], [7.116, 2.393, 12.213], [6.584, 7.201, 10.182], [1.737, 2.535, 6.399], [1.404, 1.349, 7.476], [3.181, 6.99, 6.979], [0.067, 6.978, 9.564], [0.522, 5.616, 8.808], [4.098, 9.515, 7.6], [3.531, 7.714, 12.579], [6.385, 9.503, 12.681], [2.936, 9.624, 8.751], [5.341, 8.984, 8.489], [10.031, 4.957, 6.429], [2.992, 1.447, 14.408], [1.696, 6.51, 6.577], [0.96, 2.857, 11.132], [3.642, 8.332, 11.053], [5.006, 7.223, 13.092], [3.284, 7.019, 8.613], [5.412, 4.876, 8.484], [7.319, 2.665, 16.428], [0.793, 1.923, 9.825], [7.265, 4.8, 11.073], [1.871, 3.975, 7.168], [5.405, 4.157, 12.976], [6.883, 3.196, 6.204], [1.562, 5.163, 12.71], [2.07, 2.516, 13.687], [3.531, 8.483, 6.477], [2.334, 4.116, 13.724], [0.426, 2.668, 5.444], [6.445, 8.028, 13.193], [5.512, 3.273, 8.599], [0.095, 1.511, 8.431], [9.228, 6.593, 10.432], [9.62, 8.551, 13.406], [2.489, 6.484, 12.633], [3.16, 8.861, 13.667], [6.562, 4.777, 6.074], [8.677, 2.464, 15.642], [9.958, 2.922, 11.709], [9.298, 9.47, 9.16], [9.449, 0.382, 8.333], [4.343, 6.039, 6.398], [8.344, 2.953, 5.596], [6.05, 4.376, 14.521], [5.498, 3.058, 10.241], [7.563, 6.999, 12.451], [0.892, 5.282, 7.269], [4.426, 1.811, 6.357], [4.299, 2.592, 7.78], [5.72, 2.302, 5.508], [7.394, 1.727, 23.126], [0.368, 2.672, 19.333], [2.141, 0.584, 23.546], [0.42, 7.962, 19.466], [3.894, 1.734, 23.126], [3.964, 9.266, 17.973], [9.219, 10.477, 18.053], [2.138, 5.837, 23.554], [0.391, 2.987, 21.547], [9.141, 8.277, 23.495], [5.623, 9.351, 19.897], [0.406, 9.306, 18.01], [3.908, 2.722, 19.384], [5.646, 0.583, 23.549], [7.381, 6.427, 17.923], [3.789, 6.662, 17.641], [2.137, 1.626, 19.619], [7.352, 2.785, 19.437], [3.908, 1.314, 17.821], [0.389, 5.512, 21.739], [3.889, 6.987, 23.124], [2.155, 0.099, 18.189], [9.142, 9.645, 22.017], [5.54, 5.439, 17.852], [7.38, 7.914, 19.403], [5.717, 4.151, 19.731], [9.268, 5.472, 18.094], [2.22, 6.802, 19.775], [9.139, 5.835, 23.556], [0.39, 1.73, 23.127], [5.643, 9.648, 22.021], [2.276, 9.886, 16.176], [5.641, 5.839, 23.553], [2.176, 9.377, 19.872], [7.379, 9.385, 18.005], [2.168, 4.118, 19.919], [7.394, 0.262, 21.728], [5.641, 3.025, 23.501], [9.142, 3.022, 23.509], [2.14, 9.651, 22.017], [2.138, 8.278, 23.49], [0.39, 8.238, 21.537], [7.392, 6.984, 23.126], [0.39, 0.265, 21.731], [9.141, 4.394, 22.034], [7.401, 2.985, 21.548], [5.637, 8.28, 23.496], [9.292, 10.166, 16.011], [3.892, 8.239, 21.537], [9.047, 4.116, 19.791], [2.155, 5.372, 18.331], [5.571, 6.814, 19.504], [0.478, 1.261, 17.72], [5.621, 0.072, 18.184], [0.533, 6.579, 17.947], [7.396, 8.234, 21.539], [3.89, 5.511, 21.74], [6.07, 2.87, 15.361], [3.895, 0.265, 21.733], [5.641, 4.399, 22.031], [2.143, 3.025, 23.501], [7.338, 3.885, 17.569], [3.836, 4.119, 17.919], [5.692, 1.578, 19.63], [0.389, 6.986, 23.123], [9.172, 6.863, 19.615], [3.909, 7.924, 19.466], [9.14, 0.578, 23.547], [9.162, 9.364, 19.87], [7.393, 5.511, 21.74], [2.138, 4.398, 22.03], [3.893, 2.987, 21.544], [7.029, 7.921, 14.712], [7.112, 0.538, 12.198], [4.136, 8.69, 15.7], [4.349, 1.563, 15.687], [5.478, 5.334, 15.7], [9.051, 1.593, 19.371], [2.047, 2.086, 12.083], [0.57, 0.077, 15.038], [5.337, 10.231, 16.04], [7.622, 4.68, 14.163], [8.89, 0.487, 13.124], [8.998, 6.63, 14.37], [8.961, 2.822, 13.499], [0.849, 10.251, 12.764], [7.872, 9.75, 14.694], [2.715, 0.107, 12.749], [0.061, 5.422, 13.269], [9.353, 5.804, 16.112]]}, "structure_after_r2SCAN": {"cell_angstrom": [10.5, 10.5, 29.0], "elements": "O O O O O Si Si O Si Si Si Si O O O O O O Si O O O Si O Si Si O Si Si O O O O O O Si O O O O Si O O O O Si Si Si O O O Si Si Si O O O O O O O Si O O O Si O O Si Si O O Hf Hf O Hf Hf O Hf O O O O O Hf O O O O Hf O O Hf Hf Hf Hf Hf O Hf O O Hf Hf O O O O O O O O Hf O O Hf O Hf O O O O O Hf O O Hf O O O O O Hf O O O O Hf O Hf O O O Hf O O Li Ce Li O O O Ce O O O Ce Ce O Li Li O O", "tags": "111000101010110100111100010011000101110011101011010100111101110001110000212121122211121111122121111122212111222222222221211111122122211121121222111111111111111111", "positions_angstrom": [[9.558, 9.639, 10.726], [1.374, 7.677, 10.278], [0.684, 3.586, 17.667], [3.056, 2.138, 5.566], [9.836, 2.84, 7.858], [6.588, 8.017, 8.815], [9.937, 9.698, 12.349], [6.633, 6.939, 7.611], [2.793, 8.199, 9.635], [5.746, 5.693, 7.123], [6.384, 3.466, 11.492], [9.728, 3.36, 6.304], [10.254, 8.248, 8.538], [7.292, 1.005, 17.251], [7.892, 8.933, 8.661], [0.715, 2.247, 14.186], [4.562, 0.267, 6.733], [6.863, 2.815, 7.798], [7.742, 6.236, 10.885], [1.697, 4.364, 11.104], [7.298, 2.25, 11.993], [6.617, 7.168, 10.172], [1.737, 2.535, 6.399], [1.404, 1.349, 7.476], [3.181, 6.99, 6.979], [0.085, 6.993, 9.531], [0.522, 5.616, 8.808], [4.098, 9.515, 7.6], [3.681, 7.656, 12.414], [6.61, 9.316, 12.591], [2.936, 9.624, 8.751], [5.341, 8.984, 8.489], [10.031, 4.957, 6.429], [3.122, 1.397, 14.327], [1.696, 6.51, 6.577], [1.107, 2.829, 11.056], [3.759, 8.3, 10.929], [5.11, 7.116, 12.99], [3.284, 7.019, 8.613], [5.412, 4.876, 8.484], [7.555, 2.225, 16.199], [0.852, 1.855, 9.805], [7.328, 4.682, 10.885], [1.871, 3.975, 7.168], [5.535, 3.933, 12.852], [6.883, 3.196, 6.204], [1.729, 5.118, 12.579], [2.228, 2.487, 13.598], [3.531, 8.483, 6.477], [2.493, 4.089, 13.623], [0.426, 2.668, 5.444], [6.593, 7.84, 13.108], [5.512, 3.273, 8.599], [0.095, 1.511, 8.431], [9.248, 6.578, 10.37], [9.653, 8.338, 13.183], [2.655, 6.432, 12.491], [3.332, 8.826, 13.472], [6.562, 4.777, 6.074], [8.952, 1.992, 15.492], [10.121, 2.994, 11.638], [9.32, 9.452, 9.116], [9.449, 0.382, 8.333], [4.343, 6.039, 6.398], [8.344, 2.953, 5.596], [6.246, 4.06, 14.35], [5.497, 2.96, 10.198], [7.626, 6.742, 12.411], [0.892, 5.282, 7.269], [4.426, 1.811, 6.357], [4.299, 2.592, 7.78], [5.72, 2.302, 5.508], [7.612, 1.182, 22.84], [0.57, 2.183, 19.056], [2.359, 0.038, 23.259], [0.64, 7.426, 19.183], [4.111, 1.189, 22.84], [4.175, 8.775, 17.666], [9.421, 9.947, 17.82], [2.356, 5.292, 23.267], [0.609, 2.442, 21.261], [9.359, 7.732, 23.209], [5.82, 8.824, 19.606], [0.632, 8.825, 17.766], [4.11, 2.218, 19.12], [5.864, 0.038, 23.263], [7.595, 5.972, 17.629], [3.988, 6.15, 17.435], [2.31, 1.102, 19.34], [7.56, 2.276, 19.173], [4.114, 0.829, 17.594], [0.607, 4.967, 21.453], [4.107, 6.442, 22.837], [2.38, -0.409, 17.938], [9.36, 9.1, 21.73], [5.746, 4.961, 17.646], [7.597, 7.408, 19.122], [5.934, 3.628, 19.461], [9.476, 4.959, 17.8], [2.418, 6.264, 19.512], [9.357, 5.29, 23.27], [0.608, 1.185, 22.84], [5.86, 9.103, 21.734], [2.465, 9.606, 15.898], [5.859, 5.294, 23.266], [2.42, 8.832, 19.587], [7.583, 8.916, 17.739], [2.375, 3.584, 19.623], [7.612, -0.283, 21.442], [5.858, 2.48, 23.214], [9.36, 2.477, 23.222], [2.358, 9.106, 21.731], [2.356, 7.733, 23.203], [0.608, 7.693, 21.25], [7.61, 6.439, 22.839], [0.608, -0.28, 21.444], [9.359, 3.849, 21.748], [7.618, 2.44, 21.261], [5.855, 7.734, 23.209], [9.476, 9.722, 15.789], [4.11, 7.694, 21.251], [9.275, 3.586, 19.514], [2.371, 4.865, 18.045], [5.792, 6.302, 19.262], [0.697, 0.784, 17.368], [5.831, -0.401, 17.939], [0.755, 6.08, 17.643], [7.614, 7.689, 21.253], [4.108, 4.966, 21.454], [6.364, 2.508, 15.091], [4.112, -0.28, 21.447], [5.859, 3.854, 21.745], [2.361, 2.48, 23.214], [7.588, 3.439, 17.331], [4.063, 3.601, 17.649], [5.906, 1.058, 19.398], [0.607, 6.441, 22.836], [9.39, 6.335, 19.323], [4.11, 7.408, 19.18], [9.358, 0.033, 23.26], [9.363, 8.817, 19.594], [7.611, 4.966, 21.453], [2.356, 3.853, 21.743], [4.111, 2.442, 21.258], [7.081, 7.716, 14.651], [7.276, 0.382, 12.056], [4.31, 8.405, 15.403], [4.504, 1.233, 15.56], [5.646, 4.953, 15.536], [9.269, 1.074, 19.071], [2.175, 2.026, 12.005], [0.692, 0.142, 15.019], [5.519, 9.931, 15.782], [7.791, 4.434, 13.98], [9.008, 0.356, 13.064], [9.154, 6.472, 14.287], [9.083, 2.654, 13.363], [0.941, 10.132, 12.763], [7.975, 9.568, 14.504], [2.785, 0.054, 12.659], [0.246, 5.445, 13.118], [9.579, 5.272, 15.826]]}, "run_times": ["melt and quench of 2 cells with the learned potential PET-MAD, 64 runs (162 atoms): 2,129 to 5,358 s each on 4 vCPUs (AMD EPYC, Intel Xeon).", "r²SCAN relaxation, 128 runs (162 atoms): 332 to 5,263 s each on 16 vCPUs (AMD EPYC, Intel Xeon).", "HSE06 single point, 4 runs (162 atoms): 456 to 1,578 s each on 16 vCPUs (AMD EPYC, Intel Xeon)."]}